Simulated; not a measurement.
{"formula": "LiCdInO3", "space_group": "P2_1/m", "property": "electric field gradients and quadrupole couplings", "method": {"name": "r²SCAN", "program": "dft", "known_error": "In our tests on 74 crystals, 83 quadrupole couplings of various elements lay typically 10% from the measured ones, and within 25% four times in five, though small ones can be far off."}, "notes": ["The gradients are for atoms at rest. Vzz is the tensor's principal value of largest size. A coupling is the size of eQVzz/h, for the isotope's tabulated quadrupole moment Q (Stone, IAEA, INDC(NDS)-0833, 2021). A site's number counts its element's sites in the structure's order.", "Spin–orbit coupling is left out, which can move the gradients at and beside In. In our tests it moved some heavy elements' by next to nothing, and Bi's in Bi₂Se₃ by over half.", "The remaining notes are on the crystal's structure and ground state.", "The gap of an oxide of Zn, Cd, In or tetravalent Sn in r²SCAN is often half the real one."], "caution": "Some of these results are doubtful; see the notes after them.", "values": {"sites": {"Li": {"Vzz_1e21_V_per_m2": -0.128, "asymmetry": 0.96, "isotope": "7Li", "quadrupole_coupling_size_MHz": 0.124, "highest_NQR_line_MHz": 0.071}, "Cd": {"Vzz_1e21_V_per_m2": 11.8, "asymmetry": 0.25}, "In": {"Vzz_1e21_V_per_m2": 3.39, "asymmetry": 0.91, "Vzz_axis": "at 90° to its shortest bond (to O)", "isotope": "115In", "quadrupole_coupling_size_MHz": 63.2, "highest_NQR_line_MHz": 9.8}, "O1": {"Vzz_1e21_V_per_m2": -1.31, "asymmetry": 0.15, "isotope": "17O", "quadrupole_coupling_size_MHz": 0.813, "highest_NQR_line_MHz": 0.243}, "O2": {"Vzz_1e21_V_per_m2": 2.53, "asymmetry": 0.26, "isotope": "17O", "quadrupole_coupling_size_MHz": 1.56, "highest_NQR_line_MHz": 0.463}, "O3": {"Vzz_1e21_V_per_m2": -1.99, "asymmetry": 0.63, "isotope": "17O", "quadrupole_coupling_size_MHz": 1.23, "highest_NQR_line_MHz": 0.347}}}, "structure": {"cell": {"a": 5.904, "b": 3.181, "c": 7.692, "beta": 94.58}, "sites": [["Li", "2e", 0.2059, 0.25, 0.0201], ["Cd", "2e", 0.5859, 0.25, 0.2951], ["In", "2e", 0.9183, 0.25, 0.6755], ["O", "2e", 0.2175, 0.25, 0.5095], ["O", "2e", 0.6344, 0.25, 0.8256], ["O", "2e", 0.9207, 0.25, 0.168]], "relaxed_in": "r²SCAN", "starting_structure": "a calculated one from the Alexandria database"}, "ground_state": {"method": "r²SCAN", "program": "dft", "energy_above_hull_meV_per_atom": 52, "magnetic_order": "none"}, "notes_on_the_results": {"notes": ["By Löwdin's projections, In's p orbital along the axis of Vzz holds 0.45 electrons, and the two across it 0.43 each on average. These counts move charge from anions to cations, so they compare only between sites with like neighbours, and to about 0.03 electron. In our tests an imbalance of under 0.2 electron followed the gradient poorly.", "Where the asymmetry is near 1, Vzz's sign and axis say little."]}, "run_times": {"this_property": ["r²SCAN single point with electric field gradients (12 atoms, 270 k-points): 14 s on 4 vCPUs (Intel Xeon).", "r²SCAN single point (12 atoms, 270 k-points): 19 s on 4 vCPUs (Intel Xeon).", "Together these used 2.2 vCPU-minutes."]}}